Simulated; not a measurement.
{"formula": "MgB2", "space_group": "P6/mmm", "property": "relaxed structure and ground state", "method": {"name": "MS2", "program": "VASP 6.6.1", "in_general": "The crystal is relaxed with density functional theory in VASP, a plane-wave PAW code, using MS2, a meta-GGA functional, with spin. DFT starts from a learned potential's guess (PET-MAD or PET-OMat) where that lies near the starting structure, and from the starting structure too where the guess goes far. A few collinear magnetic orders are tried wherever a moment survives, and the relaxation keeps the starting symmetry unless such an order lowers it. All this is at 0 K, for perfectly ordered crystals, without zero-point energy, spin–orbit coupling, a Hubbard U or long-range dispersion forces. VASP gives the energies, forces and stresses, and our own optimiser moves the atoms and the cell, with the stress corrected for the finite cutoff. In our tests, runs on one structure settled in states up to 0.17 eV per atom apart, and volumes were up to 8% too small."}, "structure": {"cell": {"a": 3.066, "c": 3.486}, "sites": [["Mg", "1a", 0, 0, 0], ["B", "2d", "1/3", "2/3", 0.5]], "relaxed_in": "MS2", "starting_structure": "a measured one from the Crystallography Open Database", "before_relaxation": {"space_group": "P6/mmm", "cell": {"a": 3.085, "c": 3.523}, "sites": [["Mg", "1a", 0, 0, 0], ["B", "2d", "1/3", "2/3", 0.5]]}}, "values": {"volume_Å3_per_atom": 9.46, "density_g_per_cm3": 2.69, "formation_energy_eV_per_atom": -0.162, "band_gap_eV": 0.0, "magnetic_order": "none"}, "measured": ["Measured at an unlisted temperature: a = 3.085 Å and c = 3.523 Å (J. Appl. Chem. USSR, engl. trans. 44, 970, 1971; COD 1000026). The relaxed volume is 2.3% smaller."], "notes_on_the_results": {"notes": ["Relaxed MgB₂: space group P6/mmm, 3 atoms in the primitive cell, 9.46 Å³ per atom, 2.69 g/cm³", "Neighbours: Mg has 12 B at 2.48 Å and 6 Mg at 3.07 Å. B has 3 B at 1.77 Å and 6 Mg at 2.48 Å.", "Formation energy: −0.162 eV per atom, from hcp Mg (space group P6_3/mmc) and α-rhombohedral B (space group R-3m).", "Magnetism: no moments survive from a start with parallel spins.", "Band gap (MS2): none, so it is a metal. The density of states at the Fermi level, averaged over about 0.1 eV, is 0.22 per eV per atom."]}, "run_times": {"this_calculation": ["VASP, MS2 single point (3 atoms, 6×6×6 k-mesh, spin-polarised, light settings): 12 s on 4 vCPUs (Intel Xeon).", "The learned potential PET-OMat, finite-difference Hessian to precondition DFT's relaxation, 2 runs (3 atoms): 9 to 17 s each on 4 vCPUs.", "VASP, MS2 relaxation, 2 runs (3 atoms): 28 s (900 k-points, 3 steps) and 93 s (4,335 k-points, 4 steps) on 4 vCPUs.", "VASP, MS2 single point with band energies (3 atoms, 1,859 k-points, bands at 288 k-points): 60 s on 4 vCPUs (AMD EPYC).", "Together these used 15 vCPU-minutes."]}}